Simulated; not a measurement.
{"formula": "CaCuAuGa2", "space_group": "I-4m2", "property": "Mössbauer parameters", "of": {"nucleus": "197Au"}, "method": {"name": "r²SCAN", "program": "dft", "known_error": "Those of linear gold(I) were 11 to 38% too small, and those of square-planar gold(III) up to 1.9 mm/s off, most of all where the measured one is near zero."}, "notes": ["Spin–orbit coupling is left out, which can move the gradients at and beside Au. In our tests it moved some heavy elements' by next to nothing, and Bi's in Bi₂Se₃ by over half.", "The line was fitted to shifts from −1.47 to +2.45 mm/s, so one outside that range may be further off."], "structure": {"cell": {"a": 4.284, "c": 10.34}, "sites": [["Ca", "2a", 0, 0, 0], ["Cu", "2c", 0, 0.5, 0.25], ["Au", "2d", 0, 0.5, 0.75], ["Ga", "4e", 0, 0, 0.3786]], "relaxed_in": "r²SCAN", "starting_structure": "a calculated one from the Alexandria database"}, "values": {"sites": {"Au": {"isomer_shift_mm_per_s": null, "quadrupole_splitting_mm_per_s": 0.2, "Vzz_1e21_V_per_m2": 1.92, "asymmetry": 0, "Vzz_axis": "along c"}}}, "ground_state": {"method": "r²SCAN", "program": "dft", "energy_above_hull_meV_per_atom": 77, "magnetic_order": "none"}, "notes_on_the_results": {"notes": ["The parameters are for atoms at rest. Velocities are for the γ ray of 77.3 keV. The splitting has the sign of eQVzz, for the ground level's tabulated quadrupole moment Q of +547 mb (Stone, IAEA, INDC(NDS)-0833, 2021).", "At Au the isomer shift comes out as +3.80 mm/s.", "At Au, a coarser mesh of k-points changes the quadrupole splitting by 0.04 mm/s.", "By Löwdin's projections in the DFT code, Au's d orbitals hold 9.58 electrons, and dxy + dx²−y² − (dxz + dyz)/2 − dz² is 0.00, with z along the axis of Vzz. These counts move charge from anions to cations, so they compare only between sites with like neighbours, and to about 0.03 electron. A positive imbalance makes Vzz more positive, but uneven p orbitals, which aren't counted, often outweigh it.", "The isomer shift is against a source in Pt, from the density at the nucleus by a straight line that is fitted to the measured shifts of 12 sites. It misses those by nearly a fifth of their range, so the shift isn't given as a value."]}, "run_times": {"this_property": ["r²SCAN single point with electric field gradients (5 atoms, 4,096 k-points): 92 s on 4 vCPUs (Intel Xeon).", "r²SCAN single point with electric field gradients on a coarser k-mesh as a check (5 atoms, 1,944 k-points): 14 s on 4 vCPUs (Intel Xeon).", "r²SCAN single point (5 atoms, 972 k-points): 21 s on 4 vCPUs (AMD EPYC).", "Together these used 8.5 vCPU-minutes."]}}